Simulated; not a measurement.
{"material": "amorphous SiO₂/largely crystalline HfO₂ with an oxide layer of 50% Ga and 50% Mo", "family": "dipole layers between amorphous silica and largely crystalline hafnia", "design": {"dopant": "Ga", "codopant": "Mo", "share": 50}, "added_cations_1e14_per_cm2": {"Ga": 3.63, "Mo": 3.63}, "method": "Learned potentials made this structure. NEP89 quenched the two films, and PET-MAD relaxed them, and then, with every mass set to 25 u, melted the middle of the stack at 5000 K, held it at 3200 K for 4.5 ps, cooled it to 1400 K in 9 ps and then to 100 K, and relaxed it. r²SCAN at 500 eV (PAW, Γ point, dipole correction) then relaxed it for up to 12 steps, towards 0.12 eV/Å. Atoms tagged 0 stayed where the potentials put them, and those tagged 2 moved as one body. The undoped stacks' and crystalline oxides' values were calculated beforehand in the DFT code, with the same PAW files. A threshold shift is the vacuum step of a blank, which is the same stack with a layer of HfO₂, less this stack's.", "check_against_measurements": "This method missed its check: for six elements, differences between mean shifts were 0.32 V off, where 0.25 was allowed and predicting no change gives 0.44. That supports a large change's direction, and not its size. The other quantities are unchecked. No measured shift was compared for Ga. No measured shift was compared for Mo.", "limits": "There is no silicon channel, gate metal or fixed charge, and the layer was put at the interface by hand. The potentials have no explicit long-range electrostatics. PET-MAD's energies favour large dipoles more than r²SCAN's do, so it probably exaggerates differences between layers. The slab's free faces can set its gap. The melt's height is fixed by an assumed volume for each oxide, which the added thickness mostly repeats.", "note": "This is one small glass. Its step scatters from glass to glass by 0.6 to 1.2 V, depending on the layer, so only the mean of many is a prediction. A state's shares are as the DFT code divides it among the atoms, and another division would give other shares.", "zero_of_the_shifts": "The blank only adds HfO₂ to HfO₂, which should shift nothing, yet its vacuum step lies 0.26 ± 0.05 V from that of the stack with no layer, for an unknown cause. So the zero of these shifts is unsure by about that much, and those from the blank were mostly more negative than the measured ones.", "threshold_shift_of_all_cells_V": {"mean": -0.004, "standard_error": 0.075, "cells": 128, "mean_from_the_stack_with_no_layer": 0.261}, "r2SCAN": {"vacuum_step_hafnia_less_silica_eV": -0.609, "slab_gap_eV": 1.931, "highest_filled_state_shares": {"O": 0.94, "Si": 0.0, "Hf": 0.06, "Ga": 0.0, "Mo": 0.0}, "lowest_empty_state_shares": {"O": 0.37, "Si": 0.0, "Hf": 0.03, "Ga": 0.0, "Mo": 0.59}, "threshold_shift_V": -1.776, "largest_force_left_eV_per_angstrom": 0.561, "dopants": {"Ga": {"effective_coordination_number": 3.68, "oxygen_bond_angstrom": 1.828, "share_of_its_oxygens_on_Si": 0.53, "share_of_its_oxygens_on_Hf": 0.13}, "Mo": {"effective_coordination_number": 4.22, "oxygen_bond_angstrom": 1.801, "share_of_its_oxygens_on_Si": 0.17, "share_of_its_oxygens_on_Hf": 0.5}}, "Si_O_Si_bridges": 41, "oxygens_on_one_Si": 14, "O_O_bonds": 0}, "structure_from_the_learned_potentials": {"cell_angstrom": [10.5, 10.5, 30.0], "elements": "O Si Si Si O O O Si O O O Si Si O Si O Si Si Si O Si O O Si O O O Si Si O O O O O Si O O Si O O Si O O O O Si O O Si O O O O Si O Si O O O Si Si O O Si O O O O O O O O Hf O O Hf O O O O Hf O O Hf Hf O Hf O O O Hf O Hf O O O O O Hf O Hf O O O Hf O O Hf O O Hf Hf O O Hf O O O O Hf Hf O O O O Hf O Hf O O Hf O O O Hf O O O Hf O Hf O O Hf O O Ga O O O O O O O O O Mo Mo O Ga Mo O O O Ga Ga Mo O O O", "tags": "11100011111001000110111001011001110001011000001100101011000001110010000121212211121221122211111221212111221211112122221122111122221211222222112111111111111111111111111111", "positions_angstrom": [[8.68, 6.828, 14.758], [4.169, 3.778, 11.616], [6.512, 7.211, 9.256], [1.159, 3.825, 6.076], [6.919, 7.622, 6.092], [6.469, 1.469, 6.314], [9.779, 4.635, 10.093], [6.595, 0.566, 11.442], [5.974, 0.527, 12.867], [9.68, 9.258, 13.373], [6.228, 7.845, 15.728], [8.874, 3.632, 6.402], [10.361, 4.846, 8.577], [6.378, 5.402, 14.162], [3.841, 4.795, 5.88], [1.033, 4.197, 7.663], [7.846, 0.888, 6.991], [8.417, 0.828, 10.026], [4.627, 9.574, 10.028], [4.77, 3.497, 5.481], [8.726, 5.677, 10.883], [9.981, 0.953, 10.097], [2.095, 6.369, 14.182], [8.081, 8.376, 6.976], [1.217, 0.791, 8.313], [5.648, 3.456, 12.353], [1.856, 8.238, 7.494], [2.983, 6.519, 12.788], [0.585, 10.423, 9.498], [8.982, 2.022, 6.695], [10.392, 9.069, 8.946], [3.47, 5.167, 12.086], [5.481, 8.189, 10.06], [4.842, 8.362, 17.752], [2.26, 1.358, 7.211], [3.602, 4.779, 7.479], [3.718, 9.927, 8.704], [4.286, 2.114, 16.305], [2.317, 4.683, 5.288], [7.913, 10.003, 11.032], [5.324, 7.03, 16.854], [7.567, 8.204, 8.535], [1.594, 2.268, 6.062], [10.159, 4.002, 5.45], [4.715, 6.122, 5.559], [6.066, 3.047, 6.364], [8.33, 4.905, 12.208], [5.59, 0.357, 10.2], [0.318, 7.854, 7.97], [0.245, 6.421, 8.743], [1.411, 9.933, 10.763], [8.157, 9.908, 6.435], [3.198, 0.901, 16.415], [4.162, 3.597, 8.422], [7.551, 1.834, 10.967], [3.248, 7.226, 15.012], [7.372, 3.883, 5.84], [3.384, 2.216, 8.023], [7.768, 0.681, 8.576], [3.17, 9.232, 7.327], [5.41, 7.195, 6.568], [4.176, 3.892, 9.996], [7.312, 6.071, 10.068], [2.328, 9.176, 11.842], [5.585, 6.609, 8.084], [2.811, 0.039, 6.434], [3.817, 9.563, 11.414], [9.612, 7.793, 6.849], [8.996, 4.578, 7.724], [4.389, 8.449, 6.637], [5.712, 3.369, 7.936], [2.008, 5.128, 21.054], [4.055, 0.033, 24.283], [9.515, 10.444, 18.984], [5.527, 0.034, 22.898], [2.838, 0.068, 20.524], [2.762, 8.791, 24.656], [8.047, 7.032, 22.704], [6.147, 5.806, 17.436], [6.742, 5.377, 21.053], [0.138, 1.715, 19.073], [8.051, 3.533, 22.705], [6.828, 8.919, 21.097], [4.055, 3.534, 24.286], [6.639, 5.286, 23.19], [1.549, 0.116, 18.834], [10.169, 5.593, 18.64], [5.522, 7.035, 22.896], [10.456, 1.783, 24.706], [10.456, 8.785, 24.709], [5.571, 1.934, 19.388], [9.179, 7.424, 18.666], [8.353, 3.551, 20.596], [6.894, 1.724, 21.045], [0.677, 6.837, 19.898], [2.802, 0.035, 22.698], [5.203, 8.782, 24.711], [1.586, 8.946, 21.053], [9.307, 3.533, 24.287], [1.303, 5.488, 17.603], [1.389, 5.288, 23.184], [1.514, 1.703, 20.954], [4.032, 6.386, 16.135], [9.392, 1.755, 20.729], [1.392, 1.786, 23.183], [0.271, 7.037, 22.893], [9.885, 3.615, 19.184], [6.642, 1.784, 23.191], [4.196, 10.402, 18.912], [9.093, 4.706, 16.869], [2.923, 9.67, 17.355], [8.201, 7.186, 20.573], [5.527, 3.535, 22.899], [9.152, 5.442, 20.554], [1.391, 8.786, 23.182], [0.276, 0.036, 22.893], [10.454, 5.285, 24.709], [5.2, 5.285, 24.712], [4.444, 3.698, 19.469], [2.749, 3.347, 20.483], [9.305, 7.034, 24.286], [8.053, 0.028, 22.706], [4.065, 1.67, 20.78], [2.206, 8.256, 18.64], [6.532, 7.409, 19.301], [8.261, 0.058, 20.602], [2.8, 3.536, 22.702], [9.31, 0.032, 24.285], [8.014, 5.286, 24.66], [8.016, 1.786, 24.661], [0.251, 8.774, 19.317], [2.76, 5.29, 24.655], [0.566, 9.759, 16.003], [6.981, 3.485, 19.158], [6.641, 8.784, 23.189], [2.796, 7.044, 22.7], [0.275, 3.536, 22.894], [2.764, 1.787, 24.655], [4.052, 7.036, 24.284], [5.204, 1.784, 24.712], [2.565, 7.043, 20.462], [9.626, 1.983, 17.102], [8.014, 8.784, 24.662], [5.729, 5.233, 19.296], [9.419, 7.123, 11.19], [4.183, 7.32, 13.607], [8.684, 8.512, 12.03], [1.98, 9.794, 13.303], [2.916, 8.627, 15.661], [3.423, 2.433, 12.142], [2.215, 7.548, 11.777], [9.383, 8.806, 20.921], [0.007, 1.291, 14.253], [4.115, 6.306, 19.57], [0.713, 3.608, 15.6], [1.86, 2.914, 18.662], [9.507, 3.298, 15.915], [7.072, 7.02, 14.326], [3.572, 3.559, 16.351], [7.213, 3.988, 13.25], [5.548, 8.952, 19.519], [7.091, 8.015, 12.82], [5.4, 1.933, 17.456], [5.109, 2.056, 14.923], [2.021, 3.957, 17.062], [4.732, 1.822, 13.25], [0.436, 10.156, 14.327], [4.25, 8.795, 20.76], [6.656, 10.397, 19.167], [8.278, 3.179, 14.536]]}, "structure_after_r2SCAN": {"cell_angstrom": [10.5, 10.5, 30.0], "elements": "O Si Si Si O O O Si O O O Si Si O Si O Si Si Si O Si O O Si O O O Si Si O O O O O Si O O Si O O Si O O O O Si O O Si O O O O Si O Si O O O Si Si O O Si O O O O O O O O Hf O O Hf O O O O Hf O O Hf Hf O Hf O O O Hf O Hf O O O O O Hf O Hf O O O Hf O O Hf O O Hf Hf O O Hf O O O O Hf Hf O O O O Hf O Hf O O Hf O O O Hf O O O Hf O Hf O O Hf O O Ga O O O O O O O O O Mo Mo O Ga Mo O O O Ga Ga Mo O O O", "tags": "11100011111001000110111001011001110001011000001100101011000001110010000121212211121221122211111221212111221211112122221122111122221211222222112111111111111111111111111111", "positions_angstrom": [[8.109, 7.104, 15.362], [3.83, 3.798, 11.557], [6.496, 7.227, 9.254], [1.159, 3.825, 6.076], [6.919, 7.622, 6.092], [6.469, 1.469, 6.314], [9.745, 4.689, 10.104], [6.479, 0.656, 11.509], [5.806, 0.768, 12.912], [9.68, 9.145, 13.49], [5.337, 7.696, 15.886], [8.874, 3.632, 6.402], [10.361, 4.846, 8.577], [6.186, 5.598, 14.115], [3.841, 4.795, 5.88], [1.033, 4.197, 7.663], [7.846, 0.888, 6.991], [8.328, 0.814, 10.07], [4.565, 9.553, 10.067], [4.77, 3.497, 5.481], [8.615, 5.639, 10.913], [9.895, 0.938, 10.095], [1.343, 6.206, 13.796], [8.081, 8.376, 6.976], [1.217, 0.791, 8.313], [5.213, 3.574, 12.456], [1.856, 8.238, 7.494], [2.426, 6.483, 12.575], [0.539, 10.455, 9.492], [8.982, 2.022, 6.695], [10.392, 9.069, 8.946], [3.027, 5.167, 11.894], [5.482, 8.206, 10.066], [3.601, 8.118, 17.732], [2.26, 1.358, 7.211], [3.602, 4.779, 7.479], [3.718, 9.927, 8.704], [3.073, 1.737, 16.193], [2.317, 4.683, 5.288], [7.807, 10.051, 11.175], [4.261, 6.859, 16.843], [7.567, 8.204, 8.535], [1.594, 2.268, 6.062], [10.159, 4.002, 5.45], [4.715, 6.122, 5.559], [6.066, 3.047, 6.364], [8.142, 4.737, 12.143], [5.491, 0.358, 10.275], [0.318, 7.854, 7.97], [0.245, 6.421, 8.743], [1.433, 10.092, 10.736], [8.157, 9.908, 6.435], [2.066, 0.432, 16.128], [4.162, 3.597, 8.422], [7.446, 1.871, 10.942], [2.307, 7.067, 14.826], [7.372, 3.883, 5.84], [3.384, 2.216, 8.023], [7.768, 0.681, 8.576], [3.17, 9.232, 7.327], [5.41, 7.195, 6.568], [4.117, 3.928, 9.973], [7.246, 6.046, 10.047], [2.201, 9.214, 11.836], [5.585, 6.609, 8.084], [2.811, 0.039, 6.434], [3.746, 9.447, 11.443], [9.612, 7.793, 6.849], [8.996, 4.578, 7.724], [4.389, 8.449, 6.637], [5.712, 3.369, 7.936], [0.632, 4.88, 21.078], [2.644, -0.204, 24.33], [8.137, 10.22, 19.034], [4.117, -0.203, 22.946], [1.464, -0.176, 20.583], [1.352, 8.553, 24.703], [6.637, 6.795, 22.751], [4.927, 5.568, 17.481], [5.358, 5.1, 21.089], [-1.206, 1.463, 19.162], [6.64, 3.296, 22.752], [5.428, 8.691, 21.136], [2.644, 3.296, 24.333], [5.229, 5.049, 23.237], [0.198, -0.148, 18.913], [8.889, 5.335, 18.757], [4.112, 6.797, 22.943], [9.045, 1.546, 24.754], [9.045, 8.547, 24.756], [4.205, 1.714, 19.406], [7.847, 7.169, 18.722], [6.966, 3.307, 20.647], [5.504, 1.498, 21.081], [-0.704, 6.636, 20.024], [1.391, -0.203, 22.745], [3.792, 8.545, 24.758], [0.216, 8.715, 21.09], [7.896, 3.296, 24.334], [0.116, 5.165, 17.858], [-0.022, 5.05, 23.231], [0.139, 1.478, 21.011], [3.022, 6.254, 16.001], [8.007, 1.513, 20.8], [-0.018, 1.548, 23.23], [-1.14, 6.799, 22.94], [8.551, 3.362, 19.268], [5.232, 1.546, 23.238], [2.792, 10.09, 18.94], [7.878, 4.566, 16.942], [1.548, 9.344, 17.39], [6.834, 6.948, 20.624], [4.116, 3.297, 22.946], [7.776, 5.199, 20.6], [-0.019, 8.549, 23.229], [-1.134, -0.202, 22.94], [9.043, 5.048, 24.756], [3.79, 5.048, 24.759], [3.073, 3.468, 19.462], [1.403, 3.107, 20.539], [7.894, 6.797, 24.333], [6.642, -0.21, 22.753], [2.702, 1.424, 20.795], [0.839, 7.957, 18.639], [5.168, 7.144, 19.381], [6.868, -0.17, 20.654], [1.389, 3.299, 22.749], [7.899, -0.206, 24.332], [6.603, 5.049, 24.707], [6.605, 1.549, 24.708], [-1.129, 8.537, 19.375], [1.349, 5.052, 24.702], [-0.224, 9.742, 16.219], [5.62, 3.237, 19.174], [5.23, 8.547, 23.236], [1.385, 6.806, 22.747], [-1.136, 3.299, 22.941], [1.353, 1.549, 24.702], [2.641, 6.798, 24.331], [3.793, 1.546, 24.759], [1.208, 6.795, 20.512], [8.426, 1.772, 17.136], [6.603, 8.546, 24.709], [4.378, 5.008, 19.318], [9.176, 7.102, 11.373], [3.457, 7.269, 13.615], [8.508, 8.509, 12.255], [1.859, 9.759, 13.299], [1.643, 8.352, 15.507], [3.117, 2.411, 11.972], [1.89, 7.621, 11.549], [7.992, 8.582, 20.968], [-0.015, 1.138, 14.254], [2.764, 6.065, 19.625], [-0.424, 3.468, 15.74], [0.564, 2.579, 18.718], [8.388, 3.155, 16.033], [6.613, 7.214, 14.64], [2.298, 3.153, 16.311], [6.83, 4.119, 13.143], [4.169, 8.706, 19.564], [6.906, 8.259, 13.186], [4.027, 1.548, 17.482], [4.043, 1.77, 14.911], [0.875, 3.683, 17.212], [4.319, 1.807, 13.211], [0.367, 10.036, 14.548], [2.867, 8.539, 20.805], [5.253, 10.16, 19.224], [7.429, 3.022, 14.485]]}, "run_times": ["melt and quench of 2 cells with the learned potential PET-MAD, 64 runs (170 atoms): 2,516 to 6,238 s each on 4 vCPUs (AMD EPYC, Intel Xeon).", "r²SCAN relaxation, 128 runs (170 atoms): 104 to 777 s each on 16 vCPUs (AMD EPYC, Intel Xeon).", "HSE06 single point, 4 runs (170 atoms): 717 to 987 s each on 16 vCPUs (AMD EPYC, Intel Xeon)."]}